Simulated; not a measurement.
{"formula": "LaIrIn", "space_group": "C2/m", "property": "Bader charges", "method": {"name": "r²SCAN, with Bader's analysis of the density", "program": "our DFT code", "known_error": "In our tests on over 100 crystals, our DFT code's and VASP's mean charges of an element differed by 0.01 e in the median, and by about 0.3 e at most, in perchlorates, where our DFT code's match a calculation with all the electrons."}, "notes": ["A Bader charge is not an oxidation state: in a salt it's usually smaller, and in an alloy it also counts how the atoms share the space.", "Our own script averages the atoms' charges, and gives any maximum of the density on a bond between two like atoms of a non-metal or metalloid to those atoms.", "Electrons between the atoms, as in an electride, count as an atom's unless the density has a maximum there.", "The values leave out spin–orbit coupling."], "caution": "The crystal's structure or ground state is in some doubt; see the notes after the results.", "structure": {"cell": {"a": 11.88, "b": 4.744, "c": 5.298, "beta": 102.39}, "sites": [["La", "4i", 0.1318, 0, 0.319], ["Ir", "4i", 0.1992, 0, 0.8567], ["In", "4i", 0.4177, 0, 0.2023]], "relaxed_in": "r²SCAN", "starting_structure": "a guess, made by putting other elements into a structure that a learned potential had relaxed, and scaling its cell"}, "values": {"mean_charges_e": {"La": 1.43, "Ir": -1.34, "In": -0.09}, "mean_basin_volumes_Å3": {"La": 22.6, "Ir": 25.5, "In": 24.8}}, "ground_state": {"method": "r²SCAN", "program": "our DFT code", "energy_above_hull_meV_per_atom": 18, "magnetic_order": "none"}, "notes_on_the_results": {"notes": ["The remaining notes are on the crystal's structure and ground state.", "The crystal lies 18 meV per atom above another structure of this formula, one from Alexandria in space group Pnma."]}, "run_times": {"this_property": ["Our DFT code, r²SCAN single point with Bader charges (6 atoms, 720 k-points): 13 s on 16 vCPUs (Intel Xeon)."]}}